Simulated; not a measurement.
{"series": "the step X• + HCl → X–Cl + H (X is the site's own atom), at the dangling bonds in a stack of Al₂O₃ on Si(001)", "what_changes": "the site", "about": "These values are gathered from the members' own records, and the series may have further members that aren't given here. A pair of members is compared in the methods that have both. The methods disagree on it if two put it in opposite orders, each by more than any stated margin, and it's otherwise too close to tell if one is within that margin. Signs are counted likewise. A percentage is null where the mean size is within the margin. Agreement between methods doesn't show that they're right.", "quantities": [{"quantity": "the reaction energy, in eV", "methods_and_checks": ["Plane-wave PAW DFT, with waves that fade out about a cutoff of 510 eV and end at 561, the one k-point (¼, ¼, ¼) and 0.01 eV of Gaussian smearing. A learned potential proposed each route, and r²SCAN and HSE06 each relaxed its ends and its elastic band, unless a member's note says otherwise. The other hybrids are single points on HSE06's path, and the other functionals on r²SCAN's. Each member has its own lowest route, so the partner atoms can differ, as well as what the series changes. A route has a start and an end. Each is this route's own local minimum, with the reactants or the products side by side, and their lowest form can lie well under it. A site alone was relaxed once from the clean stack's structure, with no search for lower forms. Against 10 measured activation energies of H₂'s reaction with dangling bonds and of the H's loss, with zero-point terms, HSE06 was 0.35 eV off on average (16% of their size). That missed our marks, but beat predicting no change between like cases. The others' mean misses were: HISS 0.36 eV (17%), r²SCAN 0.39 eV (18%). At the Si and Ge of a channel, its barriers counted from H₂ in the gas were on average 0.33 eV too low (21%), and its energies to free an H atom 0.48 eV too high (18%). Some of the measured barriers count from H₂ dissolved in the oxide, which could move that first error by 0.1 eV (6%) either way. Those are all in Si, SiGe, SiC or SiO₂, and no other material's, passivant's or step's energy was checked. On Al₂O₃ on Si(001): The disorder of so small a cell leaves a built-in field of about 0.7 V/nm in the film, in HSE06, which shifts its levels with depth."], "members": [{"member": "a dangling bond on Si, backed by two Si and one O, at H114, 0.6 Å into the Si from interface 1, the upper (001) face of Si under Al₂O₃", "note": "In r²SCAN the H that is given off ends bonded to Si89 and Si98, and not as a free atom. The hybrids' values are single points on r²SCAN's path. In r²SCAN another route's end, with the products placed otherwise, lies 0.80 eV under this one's, so the barrier from there is that much higher.", "HSE06": -0.72, "HISS": -0.82, "LC-ωPBE": -0.79, "r²SCAN": -0.85, "r²SCAN+rVV10": -0.84}, {"member": "a dangling bond on Si, backed by two Si and one O, at H120, 0.6 Å into the Si from interface 2, the lower (001) face of Si under Al₂O₃", "note": "In HSE06 and r²SCAN the H that is given off ends bonded to Si11, and not as a free atom. In HSE06 and r²SCAN the program warned that an end may lie above its minimum, which would make the barrier from it too low. In HSE06 the path passes a well of at least 0.24 eV, so it is more than one step, and only one of its tops was climbed. In r²SCAN the path from the start has to climb at least 0.64 eV out of a well past the top, which is more than its barrier. So no rate is given that way. In r²SCAN the path passes a well of at least 0.64 eV, so it is more than one step, and only one of its tops was climbed. In r²SCAN the path dips at least 0.10 eV under its start on that side of the top, so the barrier from that dip is higher. In r²SCAN the path dips at least 0.25 eV under its end on that side of the top, so the barrier from that dip is higher.", "HSE06": -1.15, "HISS": -1.33, "LC-ωPBE": -1.38, "r²SCAN": -1.21, "r²SCAN+rVV10": -1.18, "RPBE": -0.9}], "agreement": {"margin": 0.05, "all methods": {"on_each_member's_sign": {"agree": 2, "disagree": 0}, "on_each_pair's_order": {"agree": 1, "disagree": 0}}, "HISS against HSE06": {"on_each_member's_sign": {"agree": 2, "disagree": 0}, "on_each_pair's_order": {"agree": 1, "disagree": 0}, "mean_difference": -0.14, "mean_absolute_difference_as_percent_of_the_mean_size": 15.0, "mean_absolute_difference_in_changes_between_members_as_percent_of_their_mean_size": 18.6}, "LC-ωPBE against HSE06": {"on_each_member's_sign": {"agree": 2, "disagree": 0}, "on_each_pair's_order": {"agree": 1, "disagree": 0}, "mean_difference": -0.15, "mean_absolute_difference_as_percent_of_the_mean_size": 16.0, "mean_absolute_difference_in_changes_between_members_as_percent_of_their_mean_size": 37.2}, "r²SCAN against HSE06": {"on_each_member's_sign": {"agree": 2, "disagree": 0}, "on_each_pair's_order": {"agree": 1, "disagree": 0}, "mean_difference": -0.095, "mean_absolute_difference_as_percent_of_the_mean_size": 10.2, "mean_absolute_difference_in_changes_between_members_as_percent_of_their_mean_size": 16.3}, "r²SCAN+rVV10 against HSE06": {"on_each_member's_sign": {"agree": 2, "disagree": 0}, "on_each_pair's_order": {"agree": 1, "disagree": 0}, "mean_difference": -0.075, "mean_absolute_difference_as_percent_of_the_mean_size": 8.0, "mean_absolute_difference_in_changes_between_members_as_percent_of_their_mean_size": 20.9}}}, {"quantity": "the reaction energy between the separated reactants and products, in eV", "methods_and_checks": ["Plane-wave PAW DFT, with waves that fade out about a cutoff of 510 eV and end at 561, the one k-point (¼, ¼, ¼) and 0.01 eV of Gaussian smearing. A learned potential proposed each route, and r²SCAN and HSE06 each relaxed its ends and its elastic band, unless a member's note says otherwise. The other hybrids are single points on HSE06's path, and the other functionals on r²SCAN's. Each member has its own lowest route, so the partner atoms can differ, as well as what the series changes. A route has a start and an end. Each is this route's own local minimum, with the reactants or the products side by side, and their lowest form can lie well under it. A site alone was relaxed once from the clean stack's structure, with no search for lower forms. Against 10 measured activation energies of H₂'s reaction with dangling bonds and of the H's loss, with zero-point terms, HSE06 was 0.35 eV off on average (16% of their size). That missed our marks, but beat predicting no change between like cases. The others' mean misses were: HISS 0.36 eV (17%), r²SCAN 0.39 eV (18%). At the Si and Ge of a channel, its barriers counted from H₂ in the gas were on average 0.33 eV too low (21%), and its energies to free an H atom 0.48 eV too high (18%). Some of the measured barriers count from H₂ dissolved in the oxide, which could move that first error by 0.1 eV (6%) either way. Those are all in Si, SiGe, SiC or SiO₂, and no other material's, passivant's or step's energy was checked. On Al₂O₃ on Si(001): The disorder of so small a cell leaves a built-in field of about 0.7 V/nm in the film, in HSE06, which shifts its levels with depth."], "members": [{"member": "a dangling bond on Si, backed by two Si and one O, at H114, 0.6 Å into the Si from interface 1, the upper (001) face of Si under Al₂O₃", "note": "In r²SCAN the H that is given off ends bonded to Si89 and Si98, and not as a free atom. The hybrids' values are single points on r²SCAN's path. In r²SCAN another route's end, with the products placed otherwise, lies 0.80 eV under this one's, so the barrier from there is that much higher.", "HSE06": 1.08, "HISS": 0.96, "LC-ωPBE": 0.9, "r²SCAN": 1.0, "r²SCAN+rVV10": 0.76, "RPBE": 1.68}, {"member": "a dangling bond on Si, backed by two Si and one O, at H120, 0.6 Å into the Si from interface 2, the lower (001) face of Si under Al₂O₃", "note": "In HSE06 and r²SCAN the H that is given off ends bonded to Si11, and not as a free atom. In HSE06 and r²SCAN the program warned that an end may lie above its minimum, which would make the barrier from it too low. In HSE06 the path passes a well of at least 0.24 eV, so it is more than one step, and only one of its tops was climbed. In r²SCAN the path from the start has to climb at least 0.64 eV out of a well past the top, which is more than its barrier. So no rate is given that way. In r²SCAN the path passes a well of at least 0.64 eV, so it is more than one step, and only one of its tops was climbed. In r²SCAN the path dips at least 0.10 eV under its start on that side of the top, so the barrier from that dip is higher. In r²SCAN the path dips at least 0.25 eV under its end on that side of the top, so the barrier from that dip is higher.", "HSE06": 0.43, "HISS": 0.31, "LC-ωPBE": 0.28, "r²SCAN": 0.31, "r²SCAN+rVV10": 0.08, "RPBE": 1.0}], "agreement": {"margin": 0.05, "all methods": {"on_each_member's_sign": {"agree": 2, "disagree": 0}, "on_each_pair's_order": {"agree": 1, "disagree": 0}}, "HISS against HSE06": {"on_each_member's_sign": {"agree": 2, "disagree": 0}, "on_each_pair's_order": {"agree": 1, "disagree": 0}, "mean_difference": -0.12, "mean_absolute_difference_as_percent_of_the_mean_size": 15.9, "mean_absolute_difference_in_changes_between_members_as_percent_of_their_mean_size": 0.0}, "LC-ωPBE against HSE06": {"on_each_member's_sign": {"agree": 2, "disagree": 0}, "on_each_pair's_order": {"agree": 1, "disagree": 0}, "mean_difference": -0.165, "mean_absolute_difference_as_percent_of_the_mean_size": 21.9, "mean_absolute_difference_in_changes_between_members_as_percent_of_their_mean_size": 4.6}, "r²SCAN against HSE06": {"on_each_member's_sign": {"agree": 2, "disagree": 0}, "on_each_pair's_order": {"agree": 1, "disagree": 0}, "mean_difference": -0.1, "mean_absolute_difference_as_percent_of_the_mean_size": 13.2, "mean_absolute_difference_in_changes_between_members_as_percent_of_their_mean_size": 6.2}, "r²SCAN+rVV10 against HSE06": {"on_each_member's_sign": {"agree": 2, "disagree": 0}, "on_each_pair's_order": {"agree": 1, "disagree": 0}, "mean_difference": -0.335, "mean_absolute_difference_as_percent_of_the_mean_size": 44.4, "mean_absolute_difference_in_changes_between_members_as_percent_of_their_mean_size": 4.6}, "RPBE against HSE06": {"on_each_member's_sign": {"agree": 2, "disagree": 0}, "on_each_pair's_order": {"agree": 1, "disagree": 0}, "mean_difference": 0.585, "mean_absolute_difference_as_percent_of_the_mean_size": 77.5, "mean_absolute_difference_in_changes_between_members_as_percent_of_their_mean_size": 4.6}}}]}